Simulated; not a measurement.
{"formula": "C18H16N6", "space_group": "P2_1/c", "property": "electric field gradients and quadrupole couplings", "method": {"name": "r²SCAN+rVV10", "program": "dft", "known_error": "In our tests on 74 crystals, 83 quadrupole couplings of various elements lay typically 10% from the measured ones, and within 25% four times in five, though small ones can be far off."}, "notes": ["The gradients are for atoms at rest. Vzz is the tensor's principal value of largest size. A coupling is the size of eQVzz/h, for the isotope's tabulated quadrupole moment Q (Stone, IAEA, INDC(NDS)-0833, 2021). A site's number counts its element's sites in the structure's order.", "Our tests had no ²H, and no ¹⁴N in a molecule. Where water or a CH₃, NH₃ or NH₄ group turns, a measured coupling is an average, and can be far smaller.", "The remaining notes are on the crystal's structure and ground state.", "In a crystal of molecules, the gap in r²SCAN+rVV10 was typically 35 to 45% narrower than by G₀W₀ in our tests."], "caution": "Some of these results are doubtful; see the notes after them.", "values": {"sites": {"C1": {"Vzz_1e21_V_per_m2": 2.71, "asymmetry": 0.14}, "C2": {"Vzz_1e21_V_per_m2": 2.71, "asymmetry": 0.1}, "C3": {"Vzz_1e21_V_per_m2": 3.51, "asymmetry": 0.36}, "C4": {"Vzz_1e21_V_per_m2": -1.43, "asymmetry": 0.93}, "C5": {"Vzz_1e21_V_per_m2": 3.2, "asymmetry": 0.59}, "C6": {"Vzz_1e21_V_per_m2": 3.08, "asymmetry": 0.51}, "C7": {"Vzz_1e21_V_per_m2": 3.44, "asymmetry": 0.45}, "C8": {"Vzz_1e21_V_per_m2": -1.81, "asymmetry": 0.43}, "C9": {"Vzz_1e21_V_per_m2": -2.49, "asymmetry": 0.4}, "H1": {"Vzz_1e21_V_per_m2": 2.86, "asymmetry": 0.06, "isotope": "2H", "quadrupole_coupling_size_MHz": 0.197, "highest_NQR_line_MHz": 0.151}, "H2": {"Vzz_1e21_V_per_m2": 2.76, "asymmetry": 0.06, "isotope": "2H", "quadrupole_coupling_size_MHz": 0.191, "highest_NQR_line_MHz": 0.146}, "H3": {"Vzz_1e21_V_per_m2": 2.85, "asymmetry": 0.06, "isotope": "2H", "quadrupole_coupling_size_MHz": 0.197, "highest_NQR_line_MHz": 0.151}, "H4": {"Vzz_1e21_V_per_m2": 2.67, "asymmetry": 0.1, "isotope": "2H", "quadrupole_coupling_size_MHz": 0.184, "highest_NQR_line_MHz": 0.143}, "H5": {"Vzz_1e21_V_per_m2": 2.82, "asymmetry": 0.06, "isotope": "2H", "quadrupole_coupling_size_MHz": 0.195, "highest_NQR_line_MHz": 0.149}, "H6": {"Vzz_1e21_V_per_m2": 2.85, "asymmetry": 0.1, "isotope": "2H", "quadrupole_coupling_size_MHz": 0.197, "highest_NQR_line_MHz": 0.152}, "H7": {"Vzz_1e21_V_per_m2": 2.65, "asymmetry": 0.09, "isotope": "2H", "quadrupole_coupling_size_MHz": 0.183, "highest_NQR_line_MHz": 0.141}, "H8": {"Vzz_1e21_V_per_m2": 2.86, "asymmetry": 0.12, "isotope": "2H", "quadrupole_coupling_size_MHz": 0.197, "highest_NQR_line_MHz": 0.154}, "N1": {"Vzz_1e21_V_per_m2": -8.01, "asymmetry": 0.1, "Vzz_axis": "at 54° to its shortest bond (to C)", "isotope": "14N", "quadrupole_coupling_size_MHz": 3.96, "highest_NQR_line_MHz": 3.07}, "N2": {"Vzz_1e21_V_per_m2": -5.8, "asymmetry": 0.17, "Vzz_axis": "at 87° to its shortest bond (to C)", "isotope": "14N", "quadrupole_coupling_size_MHz": 2.87, "highest_NQR_line_MHz": 2.27}, "N3": {"Vzz_1e21_V_per_m2": -9.47, "asymmetry": 0.31, "Vzz_axis": "at 58° to its shortest bond (to C)", "isotope": "14N", "quadrupole_coupling_size_MHz": 4.68, "highest_NQR_line_MHz": 3.88}}}, "structure": {"cell": {"a": 5.078, "b": 16.621, "c": 9.003, "beta": 98.18}, "sites": [["C", "4e", 0.0791, 0.1029, 0.0306], ["C", "4e", 0.0758, 0.6616, 0.2567], ["C", "4e", 0.0941, 0.1079, 0.186], ["C", "4e", 0.0945, 0.0308, 0.5277], ["C", "4e", 0.1026, 0.6509, 0.5587], ["C", "4e", 0.2538, 0.7061, 0.3556], ["C", "4e", 0.2884, 0.0563, 0.2855], ["C", "4e", 0.3153, 0.1192, 0.669], ["C", "4e", 0.4059, 0.1235, 0.5328], ["H", "4e", 0.0719, 0.6697, 0.137], ["H", "4e", 0.115, 0.6473, 0.6799], ["H", "4e", 0.2049, 0.062, 0.9781], ["H", "4e", 0.2547, 0.5067, 0.7556], ["H", "4e", 0.3916, 0.7465, 0.3114], ["H", "4e", 0.3775, 0.1539, 0.7694], ["H", "4e", 0.4922, 0.0715, 0.27], ["H", "4e", 0.4524, 0.6624, 1.0103], ["N", "4e", 0.124, 0.0613, 0.6655], ["N", "4e", 0.2674, 0.0664, 0.4436], ["N", "4e", 0.2695, 0.7019, 0.5046]], "relaxed_in": "r²SCAN+rVV10", "starting_structure": "a measured one from the Crystallography Open Database"}, "ground_state": {"method": "r²SCAN+rVV10", "program": "dft", "energy_above_hull_meV_per_atom": 214, "magnetic_order": "none"}, "notes_on_the_results": {"notes": ["By Löwdin's projections, N1's p orbital along the axis of Vzz holds 1.58 electrons, and the two across it 1.18 each on average; N2's p orbital along the axis of Vzz holds 1.48 electrons, and the two across it 1.19 each on average; N3's p orbital along the axis of Vzz holds 1.62 electrons, and the two across it 1.15 each on average. These counts move charge from anions to cations, so they compare only between sites with like neighbours, and to about 0.03 electron. In our tests such counts followed large changes of a gradient, but not always those of about 10%.", "Where the asymmetry is near 1, Vzz's sign and axis say little."]}, "run_times": {"this_property": ["r²SCAN+rVV10 single point with electric field gradients (80 atoms, 56 k-points): 18 s on 16 vCPUs (AMD EPYC).", "r²SCAN+rVV10 single point (80 atoms, 56 k-points): 76 s on 16 vCPUs (Intel Xeon).", "Together these used 25 vCPU-minutes."]}}